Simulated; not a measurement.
{"formula": "Ti3Mo2Ga", "space_group": "Cmmm", "property": "optical response and colour of a metal", "method": {"name": "r²SCAN", "program": "dft", "known_error": "In our tests on 21 metals, its reflectance near 633 nm missed the measured one by 4 percentage points in the median, but by 19 to 28 in copper, TiN and AuAl₂, and in an earlier test by 38 in VN."}, "notes": ["The spectrum is that of independent particles, without local fields or spin–orbit coupling. The free electrons' damping isn't calculated, but taken as 0.1 eV. The transitions between bands are smeared by 0.1 eV, and their lifetimes, which would smooth peaks and dips, are left out.", "A reflectance is a flat surface's at normal incidence, and the colour is that of its mirror reflection in daylight. They and ε are means over polarisations. The film is free-standing and has that mean ε, and the sunlight is AM1.5G. The sphere is far smaller than the wavelength, and a value for a range is a mean over photon energy. The dip is the lowest clear local minimum from 390 to 750 nm, and its place is only rough.", "The lowest plasmon is taken as the first energy at which ε₁ rises through zero with an ε₂ under 2, or under 5 if that zero is sharp. The strongest peak of energy loss can lie far higher. Over 8 eV ε₁ often grazes zero, so the plasmon can be many eV wide, and another zero could have counted. Its energy hasn't been tested against measurement."], "structure": {"cell": {"a": 4.503, "b": 13.504, "c": 6.224}, "sites": [["Ti", "4k", 0, 0, 0.2402], ["Ti", "8n", 0, 0.3357, 0.2407], ["Mo", "2b", 0.5, 0, 0], ["Mo", "2c", 0.5, 0, 0.5], ["Mo", "4i", 0, 0.1679, 0], ["Ga", "4j", 0, 0.1588, 0.5]], "relaxed_in": "r²SCAN", "starting_structure": "a calculated one from the Alexandria database"}, "values": {"unscreened_plasma_energy_of_free_electrons_eV": 3.18, "least_unscreened_plasma_energy_over_polarisations_eV": 2.97, "polarisation_of_plasmon_and_onset": "along c", "lowest_plasmon_eV": 15.63, "interband_onset_eV": null, "reflectance_percent": {"450 nm": 53, "550 nm": 59, "633 nm": 60, "650 nm": 60}, "permittivity_at_633_nm": {"ε1": 0.75, "ε2": 31}, "dip_in_reflectance": {"wavelength_nm": 420, "reflectance_percent": 52}, "interband_ε2": {"0.5 eV": 105, "0.75 eV": 59, "1 eV": 36, "1.25 eV": 31, "1.5 eV": 33, "2 eV": 30, "3 eV": 20, "5 eV": 12}, "colour_CIELAB": {"L*": 81, "a*": 0, "b*": 5, "C*": 5}, "sunlight_absorbed_by_an_opaque_piece_percent": 39, "daylight_through_a_10_nm_film_percent": 17, "width_of_hyperbolic_range_eV": 0.0, "absorption_of_a_small_sphere_in_water_um2_per_um3": {"400 to 700 nm": 11, "700 to 1350 nm": 4.1}, "mean_interband_ε2_from_800_to_2500_nm": 47}, "ground_state": {"method": "r²SCAN", "program": "dft", "energy_above_hull_meV_per_atom": 44, "magnetic_order": "none"}, "notes_on_the_results": {"notes": ["The free electrons' plasma energy is 3.18 eV (3.1 along a, 3.0 along b and 3.4 along c). The plasmon is given for light polarised along c, where the crystal conducts best. That polarisation's ε₁ first rises through zero at 1.15 eV, but with an ε₂ of 27 that is too damped to count as a plasmon. The lowest zero that is sharp, or has little loss, is the plasmon at 15.63 eV.", "For light polarised along c, the ε₂ of the transitions between bands is already over 1 at 0.3 eV, the lowest energy that is looked at, so no onset is given. A clear window, in which it stays under 1 just above the plasmon, is looked for only where the plasmon lies under 5 eV.", "At 633 nm, by axis, ε is −0.64 + 27i along a, 1.7 + 36i along b and 1.2 + 29i along c. Depending on the polarisation, it reflects 59% along a, 62% along b and 59% along c, a contrast of 3 points.", "The absorption of a small sphere of it in water has no strong, clear peak between 0.5 and 5 eV, but rises to 41 μm² per μm³ by 5 eV. The sphere's plasmon needs ε₁ near −3.5 and a small ε₂.", "From 1.37 eV to 1.76 eV, ε₁ is negative for one polarisation and positive for another, and that is the widest of several such stretches. But to count as hyperbolic it has to be larger in size than ε₂ in both, and no such range is 0.05 eV wide. Within that stretch it comes nearest at 1.56 eV, where ε is −1.4 + 33i along a, 9.0 + 31i along b and 6.4 + 36i along c."]}, "run_times": {"this_property": ["r²SCAN single point with independent-particle optics (12 atoms, 320 k-points, 80-point k-mesh for the optics, 186 bands, k·p interpolation between the k-points): 1.9 min on 4 vCPUs (AMD EPYC)."]}}